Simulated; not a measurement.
{"formula": "ZnTe0.378Se0.622", "space_group": "F-43m", "property": "random alloy", "of": {"alloy": "ZnTe1-xSex", "x": 0.622}, "method": {"name": "r²SCAN+rVV10 on a special quasirandom cell of 90 atoms, at 0 K and without the entropy of mixing; the gap is HSE06's without spin–orbit coupling, self-consistent on one k-point, plus what a dense mesh adds in the end members, and with degenerate band edges averaged", "program": "The DFT code, and icet 4.0 for the arrangement", "known_error": "In our tests on 14 alloys of tetrahedral semiconductors, the gap (with spin–orbit coupling, where that was calculated) was on average 0.2 eV narrower than the measured one (mostly at low temperature); outside the nitrides the bowing was on average 0.1 eV off, and usually too small; and six alloys' interaction parameters lay on average 0.03 eV from those fitted to phase diagrams, usually above."}, "notes": ["The distances are means over each shared site's 4 nearest atoms.", "The formation energy is relative to hcp Zn, trigonal Te and trigonal Se.", "Our list of phases has no other structure of this formula, so none was compared."], "structure": {"cell": {"a": 5.806}, "sites": [["Zn", "4a", 0, 0, 0], [{"Te": 0.378, "Se": 0.622}, "4c", 0.25, 0.25, 0.25]], "relaxed_in": "r²SCAN+rVV10", "starting_structure": "one between the relaxed ZnTe and ZnSe, both begun in the structure of ZnTe, which is a measured one from the Crystallography Open Database"}, "values": {"band_gap_eV": 2.14, "band_gap_with_spin_orbit_eV": 1.95, "gap_type": "direct", "valence_top_at": "Γ", "conduction_bottom_at": "Γ", "bowing_at_this_x_eV": 1.19, "end_members_gaps_in_this_structure_eV": {"ZnTe": 2.32, "ZnSe": 2.48}, "mixing_energy_meV_per_atom": 18.6, "interaction_parameter_eV_per_shared_site": 0.158, "formation_energy_eV_per_atom": -0.699, "density_g_per_cm3": 5.52, "volume_Å3_per_atom": 24.47, "volume_above_vegards_law_percent": -0.1, "mean_nearest_neighbour_distances_Å": {"Zn–Te": 2.6, "Zn–Se": 2.46}}, "ground_state": {"method": "r²SCAN+rVV10", "program": "dft", "energy_above_hull_meV_per_atom": 19}, "notes_on_the_results": {"notes": ["The gap with spin–orbit coupling is HSE06's, less the 0.19 eV that the coupling takes from r²SCAN+rVV10's gap in this cell.", "The structure is the supercell's average, in ZnTe's symmetry, and the atoms lie up to 0.22 Å from its sites. A learned potential took the relaxation's first steps, and DFT finished it."]}, "run_times": {"this_property": ["r²SCAN+rVV10 single point, 7 runs (2 atoms): from 2 s (5×5×5 k-mesh) to 12 s (360 k-points) on 4 vCPUs, summing to 46 s.", "r²SCAN+rVV10 relaxation, 2 runs (2 atoms, 6×6×6 k-mesh, 4 steps): 5 to 7 s each on 4 vCPUs.", "r²SCAN+rVV10 relaxation (90 atoms, 2×2×2 k-mesh, 4 steps): 14 min on 16 vCPUs (AMD EPYC).", "r²SCAN+rVV10 single point with band energies, 6 runs (2 atoms): from 2 s (6×6×6 k-mesh, bands at 2 k-points) to 7 s (6×6×6 k-mesh, bands at 45 k-points) on 4 vCPUs, summing to 27 s.", "r²SCAN+rVV10 single point with band energies (90 atoms, 1 k-point, bands at 5 k-points): 6.7 min on 16 vCPUs (Intel Xeon).", "r²SCAN+rVV10+SOC single point with band energies, 4 runs (2 atoms): from 5 s (5×5×5 k-mesh, bands at 8 k-points) to 10 s (5×5×5 k-mesh, with a search for the band edges) on 4 vCPUs, summing to 32 s.", "r²SCAN+rVV10+SOC single point with band energies (90 atoms, 1 k-point, bands at 1 k-point): 21 min on 32 vCPUs (Intel Xeon).", "The learned potential PET-MAD, first guess at the structure, which DFT may not use (2 atoms): 9 s on 4 vCPUs (AMD EPYC).", "The learned potential PET-MAD, relaxations of the shaken end members, with the choice of their supercell (90 atoms): 40 s on 4 vCPUs (Intel Xeon).", "HSE06 single point with band energies, 4 runs (2 atoms, bands at 5 k-points): from 9 s (6×6×6 k-mesh) to 19 s (45 k-points) on 16 vCPUs, summing to 58 s.", "icet and the learned potential PET-MAD, search for a special quasirandom structure, and its relaxation to start DFT from (90 atoms): 49 s on 4 vCPUs (AMD EPYC).", "HSE06 single point with unfolded bands (90 atoms, 1 k-point, bands at 2 k-points): 12 min on 32 vCPUs (AMD EPYC).", "Together these used 24 vCPU-hours.", "Of these, the runs added for a random alloy's supercell used 24 vCPU-hours.", "Its runs, timed or not, include those on its pure end members."]}}